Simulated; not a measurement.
{"formula": "AuRuTe4", "space_group": "P2/m", "property": "surface energy and work function", "of": {"face": "(0 0 1)", "terminations": ["Te, with Au at 1.33 Å beneath it as cut", "Te, with Ru at 0.84 Å beneath it as cut"]}, "method": {"name": "r²SCAN+rVV10 on a slab", "program": "dft", "known_error": "In our r²SCAN tests, work functions were 0.2 eV too low on average and up to 0.7 (37 faces of 16 crystals), and five elements' mean surface energies within 21% of measurement; compounds' are untested."}, "notes": ["The surface stress is rough: in our test on one face of a metal, it went from 0.8 to 1.9 N/m with the mesh and the thickness.", "The cut breaks 4.7 Au–Te (3.23 Å) and 4.7 Ru–Te (2.65 Å) bonds per nm², for the two new faces together.", "The slab's two sides differ, so its energy and stress are their means, and any pair of numbers is in the order of the terminations.", "The slab is bare and stoichiometric. A learned potential (PET-OMat) chose its cut and starting positions, from which r²SCAN+rVV10 relaxed it, with its middle held. A reconstruction may have been missed, and no other thickness was tried.", "The values leave out spin–orbit coupling."], "values": {"mean_surface_energy_J_per_m2": 0.75, "work_function_eV": [5.55, 4.66], "mean_tensile_surface_stress_averaged_over_directions_N_per_m": 0.3, "outer_atoms_move_out_from_slab_middle_A": [{"Te": -0.08}, {"Te": -0.01}]}, "structure": {"cell": {"a": 5.333, "b": 4.032, "c": 7.322, "beta": 90.88}, "sites": [["Au", "1a", 0, 0, 0], ["Ru", "1f", 0, 0.5, 0.5], ["Te", "2m", 0.2866, 0, 0.6151], ["Te", "2n", 0.2295, 0.5, 0.181]], "relaxed_in": "r²SCAN+rVV10", "starting_structure": "a calculated one, made by putting other elements into a structure from the Materials Project or the Crystallography Open Database and relaxing it with the learned potential PET-OMat", "slab": {"atoms": 12, "thickness_A": 14.6, "surface_cell": {"a": 4.03, "b": 5.33, "gamma": 90.0}}}, "ground_state": {"method": "r²SCAN+rVV10", "program": "dft", "energy_above_hull_meV_per_atom": 67, "magnetic_order": "none"}, "notes_on_the_results": {"notes": ["Another cut of this face gives 0.86 J/m²."]}, "run_times": {"this_property": ["The learned potential PET-OMat, first guess at the structure, which DFT may not use (6 atoms): 9 s on 4 vCPUs (AMD EPYC).", "The learned potential PET-OMat, screening and relaxations of candidate slabs, 3 runs (at most 112 atoms): from 38 s (1 face) to 4.1 min (13 faces) on 16 vCPUs (AMD EPYC), summing to 5.9 min.", "r²SCAN+rVV10 relaxation in a fixed cell, 4 runs (cell with vacuum): from 16 s (12 atoms, 63 k-points, 6 steps) to 2.1 min (24 atoms, 36 k-points, 9 steps) on 16 vCPUs, summing to 5.2 min.", "r²SCAN+rVV10 single point, 8 runs: from 12 s (12 atoms, 154 k-points, cell with vacuum) to 61 s (24 atoms, 81 k-points, cell with vacuum) on 16 vCPUs, summing to 4.6 min.", "Together these used 4.2 vCPU-hours.", "These runs were for 4 cuts of its faces together."]}}